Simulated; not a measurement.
{"formula": "PbO", "space_group": "Pmn2_1", "property": "electronic permittivity and Born charges", "method": {"name": "HSE06 perturbation theory, with the ions held, on the structure from r²SCAN+rVV10", "program": "dft", "known_error": "In our tests of HSE06 on 19 crystals without moments, the electronic permittivity was typically 2% from the measured one, and at worst 35% too low."}, "notes": ["The indices and the reflectance, at normal incidence, hold well below the gap and above the vibrations, and the polarisability is by Clausius and Mossotti's relation. A single permittivity is a mean over directions, and the single index and the reflectance follow from the mean electronic permittivity. The principal indices are listed lowest first, and the birefringence is their spread.", "Tensors have x along a and y in the plane of a and b, and a Born tensor is that of the atom at its site's listed position, with a row for each direction of the field.", "The structure's stability wasn't tested in HSE06.", "The values leave out spin–orbit coupling.", "The remaining notes are on the crystal's structure and ground state.", "The gap in r²SCAN+rVV10 is typically 20 to 30% too narrow, by our tests.", "With spin–orbit coupling a gap in r²SCAN+rVV10 is usually too narrow, so it needn't be nearer the real one than the gap without."], "caution": "The crystal's structure or ground state is in some doubt; see the notes after the results.", "structure": {"cell": {"a": 3.489, "b": 6.042, "c": 3.567}, "sites": [["Pb", "2a", 0, 0.2292, 0], ["O", "2a", 0, 0.8657, 0.0882]], "relaxed_in": "r²SCAN+rVV10", "starting_structure": "a calculated one from the Alexandria database"}, "values": {"electronic_permittivity": 6.28, "refractive_index": 2.51, "principal_refractive_indices": [2.388, 2.529, 2.595], "birefringence": 0.207, "reflectance_below_the_gap": 0.184, "electronic_polarisability_Å3_per_formula_unit": 5.72, "electronic_permittivity_tensor": [[6.73, 0, 0], [0, 5.7, 0], [0, 0, 6.39]], "born_charges_e": [{"site": "Pb", "mean": 3.05, "tensor": [[3.46, 0, 0], [0, 2.53, 0.15], [0, -0.27, 3.15]]}, {"site": "O", "mean": -3.05, "tensor": [[-3.46, 0, 0], [0, -2.53, 0.42], [0, 0.58, -3.15]]}]}, "measured": ["Measured on PbO (phase not stated): refractive index 2.51 (at 590 nm).", "Measured on PbO (litharge, P4/nmm): refractive index 2.66 (at 589 nm, anisotropic crystal).", "Measured on PbO (phase not stated): refractive index 2.61 (single crystal, median index).", "Measured on PbO (phase not stated): size of the birefringence 0.13.", "Measured on PbO (massicot, Pbcm): size of the birefringence 0.2 (at 671 nm, greatest minus least index, Li light)."], "ground_state": {"method": "r²SCAN+rVV10", "program": "dft", "energy_above_hull_meV_per_atom": 35, "magnetic_order": "none"}, "notes_on_the_results": {"notes": ["Light that passes straight through the layers has indices of 2.529 and 2.595, which differ by 0.066.", "The remaining notes are on the crystal's structure and ground state.", "The crystal lies 35 meV per atom above another structure of this formula, a measured one (COD 9012701) in space group P4/nmm."]}, "run_times": {"this_property": ["HSE06 single point (4 atoms, 75 k-points): 4 s on 16 vCPUs (AMD EPYC).", "HSE06 DFPT permittivity and Born charges with their ground state (4 atoms, 75 k-points, further k-points of its own for the field's response): 28 s on 16 vCPUs (AMD EPYC).", "Together these used 8.5 vCPU-minutes."]}}